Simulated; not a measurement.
{"formula": "Rb4NpO6", "space_group": "R-3c", "property": "magnetic ground state among collinear orders", "method": {"name": "r²SCAN", "program": "dft", "known_error": "On insulators without a U in our tests, it told rightly whether a magnet has a net moment or is an antiferromagnet in 124 of 135, missed measured ordered moments by 0.4 μB on average, and gave an order to 9 of 22 that really have none."}, "notes": ["The moments are spins alone, and a site's is that within a sphere whose radius is about 0.4 of its atom's shortest bond."], "caution": "Some of these results are doubtful; see the notes after them.", "structure": {"cell": {"a": 10.69, "c": 13.891}, "sites": [["Rb", "6a", 0, 0, 0.25], ["Rb", "18e", 0.3503, 0, 0.25], ["Np", "6b", 0, 0, 0], ["O", "36f", 0.0119, 0.1545, 0.4142]], "relaxed_in": "r²SCAN", "starting_structure": "a calculated one from the Alexandria database"}, "values": {"magnetic_order": "antiferromagnetic", "kind_of_order_is_decided_in_this_method": true, "net_moment_μB_per_formula_unit": 0.0, "site_moments_μB": {"Np": [0.05, -0.05], "O": [0.13, -0.13]}, "list_of_orders": [{"order": "the ground state's order (spins opposed in all of the O–O pairs at 3.53 Å and none at 4.24 Å)", "energy_meV_per_magnetic_atom": -1.1}, {"order": "spins opposed in 1/3 of the O–O pairs at 3.53 Å and 2/3 at 4.24 Å", "energy_meV_per_magnetic_atom": -1.0}, {"order": "spins opposed in half of the O–O pairs at 3.53 Å and 1/3 at 4.24 Å", "energy_meV_per_magnetic_atom": -0.6}, {"order": "spins opposed in half of the O–O pairs at 3.53 Å and all at 4.24 Å", "energy_meV_per_magnetic_atom": -0.6}, {"order": "parallel spins", "energy_meV_per_magnetic_atom": 0}]}, "ground_state": {"method": "r²SCAN", "program": "dft", "energy_above_hull_meV_per_atom": 83}, "notes_on_the_results": {"notes": ["By their coarse meshes of k-points, the list's energies can be several meV off.", "Spins are parallel out to 2.87 Å, and opposed in all of the O–O pairs at 3.53 Å and in none at 3.98 Å. Each spin is spread over several atoms or lies between them. The spin density's absolute value adds up to 1.24 μB per formula unit, and the moments within atomic spheres, without their signs, to 0.84. The state that counts as parallel spins has a net moment of 1.00 μB per formula unit.", "This is the lowest state found from 15 collinear starts. The list's distances and energies, per O, are from rougher runs with fewer k-points, on the structure relaxed from parallel spins. With the full k-points, and relaxed only where that promised a gain, this state lies 1.1 meV per O below parallel spins. Relaxing this order promised next to no gain, so its structure is the one to which the parallel start relaxed. The list leaves out the starts that lost their opposed spins, or that were compared only on other k-points, and some higher states.", "The ground state leaves out spin–orbit coupling, which may narrow its gap, as it does those of UO₃'s forms by 0.4 to 1.0 eV (Wei et al., 2025), and KPaO₃'s by 0.7 eV in our test.", "Its bands and formation energy have no values with spin–orbit coupling, since the run with it ended with other moments than the run without, which may or may not be the coupling's doing.", "In r²SCAN, a gap as narrow as this crystal's is often half the real one, or less."]}}